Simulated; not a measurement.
{"formula": "Y5NS4", "space_group": "I4/mmm", "property": "band gap", "method": {"name": "HSE06, without phonons or spin–orbit coupling", "program": "dft", "known_error": "In our tests HSE06 closed several narrow gaps, of up to 0.3 eV, and an optical one of 0.75 eV. A zero can also be false where the real crystal has a lower symmetry."}, "notes": ["The calculation keeps the crystal's symmetry, so it could miss a gap that needs orbitals or charges to order, or atoms to pair."], "values": {"band_gap_eV": 0.0}, "structure": {"cell": {"a": 3.831, "c": 27.206}, "sites": [["Y", "2a", 0, 0, 0], ["Y", "4e", 0, 0, 0.2023], ["Y", "4e", 0, 0, 0.4146], ["N", "2b", 0, 0, 0.5], ["S", "4e", 0, 0, 0.0992], ["S", "4e", 0, 0, 0.3048]], "relaxed_in": "r²SCAN", "starting_structure": "a calculated one from the Alexandria database"}, "ground_state": {"method": "r²SCAN", "program": "dft", "energy_above_hull_meV_per_atom": 68, "band_gap_eV": 0.0, "magnetic_order": "none"}, "run_times": {"this_property": ["HSE06 single point with band energies (10 atoms, 81 k-points, bands at 7 k-points): 22 s on 16 vCPUs (AMD EPYC)."]}}